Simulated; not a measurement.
{"molecule": "LaFCl2", "what": "The cross section and rate for the ionisation of dichlorofluorolanthanum by electrons, with its polarisability, in the gas", "formula": "Cl2FLa", "about": "Each species is calculated as one molecule in vacuum, in its lowest form found. Molecules are chosen to fill series, and some have never been made.", "series": ["The ions of MFCl2, in the gas", "The ions of LaCl2X, in the gas", "The ions of LaF₃₋ₙClₙ, in the gas"], "method": {"structure": "The lowest form found of the neutral, a singlet, from starts that the learned potential OrbMol-v2 proposed. It was relaxed in ωB97X-D3(BJ), in PySCF.", "cross_section": "The binary-encounter-Bethe (BEB) model of Kim and Rudd (Phys. Rev. A 50, 3954), a formula with no fitted constant, on the binding and kinetic energies of Hartree–Fock orbitals from PySCF 2.15.1. Those are in def2-TZVP. The level with the largest share (95%) of the orbital that ωB97X-D3(BJ)'s ion lacks is moved to ωB97M-V's vertical ionisation energy, as is any that lies above that, and the others keep Hartree–Fock's energies, which are often too deep. The rates depend strongly on those levels, so they're rougher than the peak. It's the total over all the ions that a collision gives, but leaves out excitation followed by autoionisation. Orbitals of like energies are listed together. Atoms beyond Ne have that basis uncontracted, and SBKJC core potentials, after Huo and Kim (Chem. Phys. Lett. 319, 576). Ionisation from those cores is left out.", "on_G₀W₀'s_levels": "The same sum, on ωB97X-D3(BJ)'s orbitals in that basis, with their binding energies from PySCF's G₀W₀ (density-fitted, by analytic continuation), and with no level moved. Each estimates a band of the photoelectron spectrum, without spin–orbit coupling, though beyond about 20 eV a real band often breaks up into satellites. Levels that DFT puts deeper than 40 eV only keep DFT's energies, and are marked so. A level's make-up is Löwdin's, in the free atoms' orbitals.", "dipole_and_polarisability": "ωB97M-V without its VV10 term, in PySCF, with all electrons in x2c-TZVPPall and diffuse functions. The polarisability is the electronic part alone, from the dipole in small static fields."}, "checks_against_measurements": ["On 1 measured peak cross section of a transition metal's compound, BEB on Hartree–Fock's levels is off by 0.30 Å² (2.0%), but that is too few to judge. BEB on G₀W₀'s levels is off by 9.7%.", "The rates, and the cross sections away from the peak, aren't checked.", "On 23 measured first photoelectron bands of transition metals' compounds (mostly closed shells), G₀W₀ is off by a mean of 0.25 eV (2.6%) and at most 0.7 eV, which passes the limit of 5% that was set beforehand. Their deeper levels aren't checked.", "On 16 measured polarisabilities (of hydrides, halides, three metallocenes and OsO4), ωB97M-V is off by a mean of 0.31 Å³ (3.6%), which passes the limit of 6% that was set beforehand, as do its trends. It had no case like this one, so this counts as unchecked."], "vertical_ionisation_energy_eV": {"ωB97M-V": 11.24, "PBE0-D3(BJ)": 10.76, "r²SCAN-D4": 10.52, "B2GP-PLYP-D3(BJ)": 11.03, "CCSD(T)": 11.25}, "Hartree–Fock_orbitals_[binding_eV,kinetic_eV,electrons]": [[12.0, 23.5, 2, "moved to the ionisation energy"], [12.2, 22.3, 6], [12.5, 24.9, 2], [13.0, 23.0, 2], [16.2, 78.4, 6], [26.9, 20.9, 2], [27.6, 21.7, 2], [29.3, 26.1, 2], [29.8, 22.9, 2], [30.7, 18.1, 2], [41.1, 100.7, 2], [50.3, 17.6, 2], [713.8, 1013.4, 2]], "BEB_cross_section_Å²": {"12 eV": 0.089, "15 eV": 1.68, "20 eV": 4.46, "30 eV": 7.95, "50 eV": 11.1, "70 eV": 11.8, "100 eV": 11.5, "200 eV": 9.18, "500 eV": 5.42, "1000 eV": 3.29}, "its_peak": {"eV": 76, "Å²": 11.8}, "BEB_rate_coefficient_for_Maxwellian_electrons_m³_per_s": {"kT = 2 eV": {"value": 2.1e-16, "with_the_methods'_highest_and_lowest_ionisation_energies": [2.1e-16, 2.4e-16]}, "kT = 3 eV": {"value": 2.1e-15, "with_the_methods'_highest_and_lowest_ionisation_energies": [2.1e-15, 2.3e-15]}, "kT = 5 eV": {"value": 1.5e-14, "with_the_methods'_highest_and_lowest_ionisation_energies": [1.5e-14, 1.6e-14]}, "kT = 10 eV": {"value": 8e-14, "with_the_methods'_highest_and_lowest_ionisation_energies": [8e-14, 8.3e-14]}}, "on_G₀W₀'s_levels": {"G₀W₀_levels_[binding_eV,kinetic_eV,electrons,make-up]": [[11.4, 23.9, 6, "95% Cl 3p"], [11.6, 22.3, 2, "89% Cl 3p"], [11.8, 26.4, 2, "85% Cl 3p"], [12.2, 23.0, 2, "86% Cl 3p"], [14.1, 77.7, 6, "89% F 2p"], [23.4, 18.3, 4, "79% Cl 3s"], [26.7, 32.6, 2, "79% La 5p"], [27.5, 24.2, 2, "97% La 5p"], [27.6, 20.5, 2, "79% La 5p"], [35.2, 98.1, 2, "85% F 2s"], [45.4, 17.5, 2, "98% La 5s", "DFT's"], [672.4, 1012.9, 2, "100% F 1s", "DFT's"]], "BEB_cross_section_Å²": {"12 eV": 0.269, "15 eV": 2.29, "20 eV": 5.43, "30 eV": 9.38, "50 eV": 12.7, "70 eV": 13.4, "100 eV": 13.0, "200 eV": 10.2, "500 eV": 6.01, "1000 eV": 3.64}, "its_peak": {"eV": 72, "Å²": 13.4}, "BEB_rate_coefficient_for_Maxwellian_electrons_m³_per_s": {"kT = 2 eV": 3e-16, "kT = 3 eV": 2.7e-15, "kT = 5 eV": 1.9e-14, "kT = 10 eV": 9.6e-14}, "agreement": "Its first level, at 11.27 eV, is within 1% of ωB97M-V's vertical ionisation energy without its spin–orbit shift. Its peak is 14% above that on Hartree–Fock's levels, and its rate at kT = 3 eV is 32% above theirs."}, "in_ωB97M-V": {"dipole_moment_D": 2.43, "mean_polarisability_Å³": 10.3}, "atoms_in_ωB97X-D3(BJ)_Å": "La 0.000 0.000 0.000; F 0.472 0.960 -1.841; Cl 1.977 -0.933 1.422; Cl -2.402 -0.978 0.265", "run_times": ["ωB97X-D3(BJ) relaxations of a neutral species, with its vibrations, and its single points in four functionals and with spin–orbit coupling, and its ions at that structure, its Hartree–Fock orbitals and its dipole in small fields, in PySCF (4 atoms): 347 s on 4 vCPUs (AMD EPYC).", "ωB97X-D3(BJ) single points of a neutral and its cation, with the neutral's Hartree–Fock orbitals and G0W0 levels, in PySCF (4 atoms): 40 s on 4 vCPUs (Intel Xeon)."]}